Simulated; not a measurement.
{"formula": "RhPd2In6", "space_group": "P-3m1", "property": "relaxed structure and formation energy", "method": {"name": "r²SCAN", "program": "dft", "known_error": "On alloys and other crystals with few anions or none in our tests, it missed measured formation enthalpies by 0.05 eV per atom and volumes by 1.5% on average. Its competing phases and elements may have used any of our builds. Put on one zero, their energies agreed within 0.13 meV per atom in nine of ten, but about one magnetic run in fifty ended in another state."}, "notes": ["A learned potential took the relaxation's first steps, and DFT finished it. No distortion of lower symmetry was looked for, except any that an order of spins or orbitals brings, so the crystal may be unstable against one.", "The hull is built from a list of measured and predicted phases of these elements, in the same method. Most of those were relaxed by a learned potential and then loosely by DFT, which in a few left the potential's cell as it was.", "In our tests the cohesive energies of 22 transition metals missed by 0.4 eV per atom on average, and a compound carries its elements' errors in proportion.", "The states at the Fermi level are averaged over about 0.1 eV.", "A label such as In1 counts that element's sites, in the structure's order.", "The formation energy is relative to fcc Rh, fcc Pd (ferromagnetic in r²SCAN, unlike the real metal; the moments lower that metal by about 10 meV per Pd atom) and tetragonal In.", "Our list of phases has no other structure of this formula, so none was compared."], "values": {"formation_energy_eV_per_atom": -0.455, "energy_above_hull_meV_per_atom": 27, "cohesive_energy_eV_per_atom": 3.57, "band_gap_eV": 0.0, "states_at_fermi_level_per_eV_per_atom": 0.42, "unenhanced_sommerfeld_coefficient_mJ_per_K2_per_mol_of_atoms": 1.0, "density_g_per_cm3": 8.61, "volume_Å3_per_atom": 21.54, "magnetic_order": "none", "dimensions_of_bonding": 3, "is_polar": false, "nearest_neighbours_Å": {"Rh–In": 2.71, "Pd–In": 2.76}, "neighbours": {"Rh": "8 In (2 at 2.71 and 6 at 2.75 Å) [cube]", "Pd": "8 In (3 at 2.76, 4 at 2.77 and 1 at 2.79 Å) [cube]", "In1": "1 Rh at 2.71 Å, 3 Pd at 2.77 Å and 6 In (3 at 3.19 and 3 at 3.20 Å)", "In2": "3 Rh at 2.75 Å, 1 Pd at 2.79 Å and 6 In (3 at 3.13 and 3 at 3.19 Å)", "In3": "4 Pd (3 at 2.76 and 1 at 2.77 Å) and 6 In at 3.20 Å"}, "lowest_mixture_of_other_formulas": [{"formula": "Pd2In3", "space_group": "P-3m1", "share_of_atoms": 0.556, "formation_energy_eV_per_atom": -0.556, "structure_is_from": "the Materials Project"}, {"formula": "RhIn3", "space_group": "P4_2/mnm", "share_of_atoms": 0.444, "formation_energy_eV_per_atom": -0.392, "structure_is_from": "the Materials Project"}], "energy_above_that_mixture_meV_per_atom": 27}, "structure": {"cell": {"a": 4.507, "c": 11.018}, "sites": [["Rh", "1a", 0, 0, 0], ["Pd", "2d", "1/3", "2/3", 0.3329], ["In", "2c", 0, 0, 0.246], ["In", "2d", "1/3", "2/3", 0.0793], ["In", "2d", "1/3", "2/3", 0.5844]], "relaxed_in": "r²SCAN", "before_relaxation": {"source": "a calculated one from the Alexandria database", "space_group": "P-3m1", "cell": {"a": 4.564, "c": 11.056}, "sites": [["Rh", "1a", 0, 0, 0], ["Pd", "2d", "1/3", "2/3", 0.3326], ["In", "2c", 0, 0, 0.2471], ["In", "2d", "1/3", "2/3", 0.0783], ["In", "2d", "1/3", "2/3", 0.5849]]}}, "notes_on_the_results": {"notes": ["The relaxed crystal is itself among the listed phases, one from Alexandria.", "No lower state came from starting with parallel or opposed spins."]}, "run_times": {"relaxation_and_ground_state": ["The learned potential PET-MAD, first guess at the structure, which DFT may not use (9 atoms): 17 s on 4 vCPUs (AMD EPYC).", "r²SCAN single point, 7 runs (9 atoms): from 9 s (256 k-points, light settings) to 23 s (605 k-points) on 4 vCPUs (AMD EPYC), summing to 91 s.", "r²SCAN single point, 3 runs (18 atoms, 128 k-points, spin-polarised, light settings): 14 to 18 s each on 16 vCPUs (AMD EPYC), summing to 48 s.", "r²SCAN relaxation (9 atoms, 243 k-points, 4 steps): 9 s on 16 vCPUs (AMD EPYC).", "r²SCAN single point with band energies (9 atoms, 243 k-points, bands at 139 k-points): 10 s on 16 vCPUs (AMD EPYC).", "Together these used 25 vCPU-minutes."]}}